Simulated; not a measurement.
{"formula": "RuIr3", "space_group": "I4/mmm", "property": "Mössbauer parameters", "of": {"nucleus": "193Ir"}, "method": {"name": "r²SCAN", "program": "dft", "known_error": "These runs use's own PAW data, which differ from the ground state's."}, "notes": ["Spin–orbit coupling is left out, which can move the gradients at and beside Ir. In our tests it moved some heavy elements' by next to nothing, and Bi's in Bi₂Se₃ by over half."], "caution": "Some of these results are doubtful; see the notes after them.", "structure": {"cell": {"a": 3.826, "c": 7.658}, "sites": [["Ru", "2a", 0, 0, 0], ["Ir", "2b", 0, 0, 0.5], ["Ir", "4d", 0, 0.5, 0.25]], "relaxed_in": "r²SCAN", "starting_structure": "a calculated one from the Materials Project"}, "values": {"sites": {"Ir1": {"isomer_shift_mm_per_s": 0.41, "quadrupole_splitting_mm_per_s": 0.05, "Vzz_1e21_V_per_m2": 0.31, "asymmetry": 0, "Vzz_axis": "along c"}, "Ir2": {"isomer_shift_mm_per_s": 0.42, "quadrupole_splitting_mm_per_s": -0.04, "Vzz_1e21_V_per_m2": -0.24, "asymmetry": 0, "Vzz_axis": "along c"}}, "mean_isomer_shift_mm_per_s": 0.42}, "ground_state": {"method": "r²SCAN", "program": "dft", "energy_above_hull_meV_per_atom": 4, "magnetic_order": "none"}, "notes_on_the_results": {"notes": ["The parameters are for atoms at rest. Velocities are for the γ ray of 73 keV. The splitting has the sign of eQVzz, for the ground level's tabulated quadrupole moment Q of +751 mb (Stone, IAEA, INDC(NDS)-0833, 2021). A site's number counts its element's sites in the structure's order.", "At Ir2, a coarser mesh of k-points changes the quadrupole splitting by 0.01 mm/s.", "By Löwdin's projections in the DFT code, Ir1's d orbitals hold 7.83 electrons, and dxy + dx²−y² − (dxz + dyz)/2 − dz² is +0.02, with z along the axis of Vzz; Ir2's d orbitals hold 7.83 electrons, and dxy + dx²−y² − (dxz + dyz)/2 − dz² is −0.01, with z along the axis of Vzz. These counts move charge from anions to cations, so they compare only between sites with like neighbours, and to about 0.03 electron. A positive imbalance makes Vzz more positive, but uneven p orbitals, which aren't counted, often outweigh it.", "The isomer shift is against Ir metal, from the density at the nucleus by a straight line that is fitted to the measured shifts of 7 sites. So few sites make the known error itself unsure, and five of them are complex ions, which we calculated in salts of our own choice."]}, "run_times": {"this_property": ["r²SCAN single point with electric field gradients (4 atoms, 18,000 k-points): 63 s on 4 vCPUs (Intel Xeon).", "r²SCAN single point with electric field gradients on a coarser k-mesh as a check (4 atoms, 6,615 k-points): 54 s on 4 vCPUs (Intel Xeon).", "r²SCAN single point (4 atoms, 3,456 k-points): 19 s on 4 vCPUs (AMD EPYC).", "Together these used 9.1 vCPU-minutes."]}}